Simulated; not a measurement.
{"material": "amorphous SiO₂/largely crystalline HfO₂ with an oxide layer of 75% Th and 25% Mo", "family": "dipole layers between amorphous silica and largely crystalline hafnia", "design": {"dopant": "Mo", "codopant": "Th", "share": 75}, "added_cations_1e14_per_cm2": {"Mo": 1.81, "Th": 5.44}, "method": "Learned potentials made this structure. NEP89 quenched the two films, and PET-MAD relaxed them, and then, with every mass set to 25 u, melted the middle of the stack at 5000 K, held it at 3200 K for 4.5 ps, cooled it to 1400 K in 9 ps and then to 100 K, and relaxed it. r²SCAN at 500 eV (PAW, Γ point, dipole correction) then relaxed it for up to 12 steps, towards 0.12 eV/Å. Atoms tagged 0 stayed where the potentials put them, and those tagged 2 moved as one body. The undoped stacks' and crystalline oxides' values were calculated beforehand in the DFT code, with the same PAW files. A threshold shift is the vacuum step of a blank, which is the same stack with a layer of HfO₂, less this stack's.", "check_against_measurements": "This method missed its check: for six elements, differences between mean shifts were 0.32 V off, where 0.25 was allowed and predicting no change gives 0.44. That supports a large change's direction, and not its size. The other quantities are unchecked. No measured shift was compared for Mo. No measured shift was compared for Th.", "limits": "There is no silicon channel, gate metal or fixed charge, and the layer was put at the interface by hand. The potentials have no explicit long-range electrostatics. PET-MAD's energies favour large dipoles more than r²SCAN's do, so it probably exaggerates differences between layers. The slab's free faces can set its gap. The melt's height is fixed by an assumed volume for each oxide, which the added thickness mostly repeats.", "note": "This is one small glass. Its step scatters from glass to glass by 0.6 to 1.2 V, depending on the layer, so only the mean of many is a prediction. A state's shares are as the DFT code divides it among the atoms, and another division would give other shares.", "zero_of_the_shifts": "The blank only adds HfO₂ to HfO₂, which should shift nothing, yet its vacuum step lies 0.26 ± 0.05 V from that of the stack with no layer, for an unknown cause. So the zero of these shifts is unsure by about that much, and those from the blank were mostly more negative than the measured ones.", "threshold_shift_of_all_cells_V": {"mean": -0.302, "standard_error": 0.068, "cells": 125, "mean_from_the_stack_with_no_layer": -0.033}, "r2SCAN": {"vacuum_step_hafnia_less_silica_eV": -1.586, "slab_gap_eV": 2.789, "highest_filled_state_shares": {"O": 0.93, "Si": 0.01, "Hf": 0.01, "Th": 0.04, "Mo": 0.0}, "lowest_empty_state_shares": {"O": 0.39, "Si": 0.01, "Hf": 0.01, "Th": 0.02, "Mo": 0.56}, "threshold_shift_V": -0.32, "largest_force_left_eV_per_angstrom": 0.117, "dopants": {"Mo": {"effective_coordination_number": 3.82, "oxygen_bond_angstrom": 1.763, "share_of_its_oxygens_on_Si": 0.12, "share_of_its_oxygens_on_Hf": 0.38}, "Th": {"effective_coordination_number": 5.64, "oxygen_bond_angstrom": 2.333, "share_of_its_oxygens_on_Si": 0.43, "share_of_its_oxygens_on_Hf": 0.6}}, "Si_O_Si_bridges": 40, "oxygens_on_one_Si": 16, "O_O_bonds": 0}, "structure_from_the_learned_potentials": {"cell_angstrom": [10.5, 10.5, 30.0], "elements": "O O O O O Si O Si O O O O Si O Si O Si O Si O O O O Si O Si Si Si O Si O O O Si O Si Si O Si Si O O Si O O Si O Si O O O O O O O Si Si O O O O Si O O O O O O Si O O Si O Hf O O O O Hf Hf O O Hf O O Hf O O Hf O Hf O O O O O Hf O Hf O O O O O O O Hf O O O Hf Hf Hf O O Hf O Hf Hf O O O Hf Hf Hf O O O O O O Hf Hf Hf O O Hf O O O O O O Hf O Th O O Th O O O Mo O O O O O O Th O O Mo Th O Th Th O O O", "tags": "00010111010101100110000000010110111000000010110111001100010111111011110112222121121122112121222212112222122121122112121222111122211211121111121211111111111111111111111111", "positions_angstrom": [[1.98, 3.914, 7.879], [7.871, 2.614, 7.997], [5.545, 5.747, 6.501], [5.206, 8.256, 10.362], [4.013, 0.08, 5.921], [0.982, 1.153, 11.837], [3.955, 5.208, 10.928], [1.705, 5.881, 14.911], [9.98, 6.447, 5.119], [1.435, 7.408, 15.518], [4.756, 4.007, 8.269], [8.282, 9.732, 11.986], [0.583, 4.335, 8.609], [7.416, 9.419, 9.474], [3.962, 8.823, 11.271], [0.914, 9.46, 8.859], [7.845, 2.907, 6.382], [10.472, 2.268, 12.38], [2.028, 0.042, 9.444], [8.814, 4.104, 5.861], [8.344, 1.584, 5.547], [6.611, 7.559, 8.178], [1.002, 4.284, 5.465], [5.262, 9.753, 6.537], [1.362, 9.98, 6.345], [8.335, 0.04, 6.069], [10.143, 5.045, 5.96], [7.729, 6.028, 11.006], [5.351, 8.254, 5.914], [5.288, 2.69, 17.529], [0.521, 10.104, 11.856], [2.798, 0.661, 8.173], [0.37, 6.846, 11.855], [7.911, 10.447, 10.592], [5.142, 8.197, 15.448], [9.176, 7.733, 5.758], [5.084, 4.227, 6.699], [10.095, 8.07, 7.054], [2.203, 3.553, 6.291], [0.196, 9.522, 7.41], [6.27, 3.27, 6.131], [4.989, 9.603, 8.124], [6.716, 2.405, 11.277], [9.394, 0.018, 7.324], [9.061, 0.854, 9.872], [5.087, 4.471, 9.941], [2.123, 1.965, 5.986], [3.73, 6.151, 12.297], [4.626, 9.536, 12.54], [5.365, 3.08, 10.707], [6.756, 10.362, 6.408], [8.835, 9.25, 5.14], [3.095, 7.536, 11.737], [8.695, 2.757, 21.187], [10.26, 2.956, 8.781], [2.582, 0.539, 6.573], [6.294, 7.138, 6.631], [3.053, 9.75, 10.366], [7.734, 7.048, 5.95], [8.949, 5.023, 11.779], [7.998, 3.048, 10.471], [10.125, 5.858, 10.874], [7.039, 2.467, 12.845], [5.124, 6.442, 13.102], [1.533, 1.327, 10.322], [10.331, 5.324, 7.562], [6.593, 0.851, 10.86], [0.723, 5.022, 10.051], [8.84, 2.352, 9.268], [1.205, 2.336, 15.425], [3.7, 4.014, 5.883], [6.018, 8.752, 9.067], [7.43, 4.309, 14.606], [1.799, 7.391, 23.353], [5.296, 0.708, 24.881], [0.048, 1.021, 23.054], [5.295, 3.515, 24.819], [10.113, 1.556, 19.187], [8.799, 2.14, 23.348], [3.458, 2.93, 20.422], [5.442, 9.928, 21.406], [1.796, 0.708, 24.876], [5.287, 5.959, 19.598], [3.87, 0.942, 19.821], [5.3, 8.768, 24.827], [5.3, 7.392, 23.357], [4.005, 3.278, 18.334], [2.761, 8.967, 18.198], [3.549, 10.056, 24.452], [1.83, 7.518, 21.201], [0.05, 10.058, 24.45], [4.988, 1.623, 16.322], [3.548, 1.022, 23.061], [8.799, 5.955, 24.878], [5.294, 5.954, 24.88], [7.052, 8.8, 22.876], [8.654, 10.463, 15.612], [0.048, 6.274, 23.058], [2.637, 5.076, 18.172], [2.581, 5.143, 16.116], [1.797, 5.954, 24.874], [3.548, 6.275, 23.058], [1.795, 3.515, 24.813], [7.048, 6.276, 23.065], [2.75, 5.753, 13.601], [3.542, 3.544, 22.863], [0.046, 4.804, 24.443], [5.257, 7.369, 21.051], [0.048, 8.795, 22.872], [8.648, 7.301, 21.198], [9.348, 10.348, 18.743], [3.544, 4.805, 24.444], [5.297, 2.14, 23.352], [10.399, 9.976, 17.0], [7.803, 10.171, 17.387], [7.05, 10.058, 24.456], [6.608, 0.097, 14.947], [1.797, 2.14, 23.345], [6.005, 0.926, 20.201], [1.802, 8.766, 24.822], [8.797, 3.516, 24.817], [0.043, 3.546, 22.86], [0.142, 3.0, 20.396], [6.385, 2.515, 14.81], [1.06, 8.31, 17.352], [7.856, 10.303, 20.208], [7.046, 3.549, 22.866], [7.048, 1.025, 23.067], [8.8, 8.767, 24.83], [8.567, 4.904, 17.809], [4.83, 3.609, 14.312], [7.046, 4.805, 24.449], [8.045, 4.622, 21.274], [0.156, 7.008, 20.368], [10.453, 8.749, 19.358], [8.803, 0.709, 24.878], [6.944, 8.583, 20.69], [1.777, 2.177, 21.252], [5.303, 2.462, 21.248], [9.892, 5.015, 20.446], [2.233, 1.15, 12.999], [3.557, 8.798, 22.871], [1.614, 3.694, 19.207], [8.8, 7.394, 23.358], [8.535, 1.912, 15.18], [6.353, 8.606, 13.512], [7.098, 6.576, 16.067], [9.555, 7.426, 17.24], [3.488, 9.271, 20.395], [3.64, 5.018, 20.161], [5.529, 9.396, 19.04], [7.088, 7.171, 18.974], [8.092, 6.5, 17.508], [2.864, 10.482, 15.681], [0.308, 5.185, 14.544], [8.512, 8.742, 14.559], [1.256, 6.531, 18.588], [7.552, 7.148, 12.137], [0.158, 10.376, 14.504], [5.081, 5.487, 15.292], [4.426, 6.107, 17.832], [6.034, 3.84, 16.691], [1.677, 0.85, 14.726], [9.332, 3.646, 13.823], [8.923, 6.508, 9.955], [10.028, 8.554, 12.917], [5.129, 9.867, 16.805], [6.459, 5.387, 10.215], [6.277, 1.865, 18.496], [6.652, 4.636, 20.008]]}, "structure_after_r2SCAN": {"cell_angstrom": [10.5, 10.5, 30.0], "elements": "O O O O O Si O Si O O O O Si O Si O Si O Si O O O O Si O Si Si Si O Si O O O Si O Si Si O Si Si O O Si O O Si O Si O O O O O O O Si Si O O O O Si O O O O O O Si O O Si O Hf O O O O Hf Hf O O Hf O O Hf O O Hf O Hf O O O O O Hf O Hf O O O O O O O Hf O O O Hf Hf Hf O O Hf O Hf Hf O O O Hf Hf Hf O O O O O O Hf Hf Hf O O Hf O O O O O O Hf O Th O O Th O O O Mo O O O O O O Th O O Mo Th O Th Th O O O", "tags": "00010111010101100110000000010110111000000010110111001100010111111011110112222121121122112121222212112222122121122112121222111122211211121111121211111111111111111111111111", "positions_angstrom": [[1.98, 3.914, 7.879], [7.871, 2.614, 7.997], [5.545, 5.747, 6.501], [5.251, 8.32, 10.402], [4.013, 0.08, 5.921], [0.911, 1.116, 11.822], [3.865, 5.213, 10.722], [1.63, 5.64, 14.654], [9.98, 6.447, 5.119], [1.382, 7.168, 15.241], [4.756, 4.007, 8.269], [8.15, 9.815, 11.939], [0.583, 4.335, 8.609], [7.485, 9.356, 9.413], [3.921, 8.832, 11.24], [0.914, 9.46, 8.859], [7.845, 2.907, 6.382], [10.337, 2.203, 12.281], [2.012, 0.062, 9.442], [8.814, 4.104, 5.861], [8.344, 1.584, 5.547], [6.611, 7.559, 8.178], [1.002, 4.284, 5.465], [5.262, 9.753, 6.537], [1.362, 9.98, 6.345], [8.335, 0.04, 6.069], [10.143, 5.045, 5.96], [7.731, 6.009, 10.88], [5.351, 8.254, 5.914], [5.074, 2.323, 17.178], [0.493, 10.055, 11.748], [2.798, 0.661, 8.173], [0.342, 6.778, 11.867], [7.867, 10.458, 10.495], [5.043, 7.986, 15.26], [9.176, 7.733, 5.758], [5.084, 4.227, 6.699], [10.095, 8.07, 7.054], [2.203, 3.553, 6.291], [0.196, 9.522, 7.41], [6.27, 3.27, 6.131], [4.989, 9.603, 8.124], [6.638, 2.336, 11.126], [9.394, 0.018, 7.324], [9.061, 0.858, 9.851], [5.059, 4.468, 9.872], [2.123, 1.965, 5.986], [3.642, 6.099, 12.103], [4.503, 9.524, 12.556], [5.307, 3.11, 10.7], [6.756, 10.362, 6.408], [8.835, 9.25, 5.14], [3.049, 7.516, 11.603], [8.692, 2.427, 20.877], [10.26, 2.956, 8.781], [2.582, 0.539, 6.573], [6.294, 7.138, 6.631], [3.062, 9.767, 10.319], [7.734, 7.048, 5.95], [8.898, 4.992, 11.681], [7.952, 3.038, 10.44], [10.123, 5.819, 10.847], [6.982, 2.194, 12.681], [5.057, 6.337, 12.884], [1.547, 1.342, 10.343], [10.331, 5.324, 7.562], [6.501, 0.841, 10.542], [0.745, 4.995, 10.056], [8.841, 2.356, 9.259], [1.283, 1.975, 15.729], [3.7, 4.014, 5.883], [6.032, 8.762, 9.059], [7.117, 4.2, 14.287], [1.815, 7.03, 23.031], [5.313, 0.347, 24.559], [0.065, 0.66, 22.732], [5.312, 3.154, 24.496], [10.18, 1.306, 18.908], [8.816, 1.78, 23.026], [3.456, 2.598, 20.123], [5.464, 9.64, 21.127], [1.813, 0.347, 24.554], [5.316, 5.637, 19.277], [3.839, 0.608, 19.503], [5.316, 8.407, 24.505], [5.316, 7.031, 23.035], [3.874, 2.954, 18.041], [2.863, 8.635, 17.93], [3.566, 9.696, 24.13], [1.849, 7.156, 20.898], [0.067, 9.698, 24.128], [4.584, 1.325, 15.984], [3.564, 0.662, 22.738], [8.815, 5.595, 24.556], [5.31, 5.594, 24.558], [7.069, 8.439, 22.553], [8.478, 10.384, 15.42], [0.065, 5.914, 22.736], [2.63, 4.787, 17.873], [2.52, 4.895, 15.841], [1.813, 5.594, 24.552], [3.564, 5.914, 22.736], [1.811, 3.154, 24.491], [7.064, 5.915, 22.743], [2.68, 5.578, 13.352], [3.558, 3.184, 22.541], [0.062, 4.443, 24.121], [5.294, 7.032, 20.759], [0.064, 8.434, 22.55], [8.662, 6.991, 20.88], [9.46, 10.079, 18.496], [3.561, 4.444, 24.122], [5.314, 1.78, 23.029], [10.545, 9.776, 16.774], [7.922, 9.981, 17.231], [7.066, 9.697, 24.134], [6.485, -0.033, 14.789], [1.814, 1.779, 23.023], [6.042, 0.573, 19.844], [1.818, 8.405, 24.5], [8.814, 3.156, 24.495], [0.06, 3.185, 22.538], [0.164, 2.725, 20.14], [6.171, 2.204, 14.559], [1.104, 8.08, 17.05], [7.897, 9.984, 19.937], [7.063, 3.188, 22.543], [7.065, 0.665, 22.745], [8.816, 8.406, 24.508], [8.547, 4.682, 17.34], [4.66, 3.326, 14.013], [7.063, 4.445, 24.127], [8.029, 4.283, 20.943], [0.183, 6.693, 20.026], [10.553, 8.476, 19.106], [8.82, 0.348, 24.556], [6.975, 8.264, 20.376], [1.789, 1.824, 20.953], [5.323, 2.1, 20.916], [9.851, 4.706, 20.13], [2.054, 1.113, 13.092], [3.574, 8.438, 22.549], [1.614, 3.485, 19.023], [8.816, 7.033, 23.036], [8.324, 1.849, 15.054], [6.268, 8.492, 13.383], [7.072, 6.431, 15.742], [9.576, 7.243, 16.971], [3.502, 8.979, 20.18], [3.724, 4.68, 19.882], [5.527, 9.08, 18.792], [7.102, 6.869, 18.66], [8.098, 6.304, 17.154], [2.59, 9.892, 15.503], [0.237, 4.919, 14.342], [8.389, 8.625, 14.418], [1.272, 6.253, 18.279], [7.581, 7.155, 11.988], [-0.113, 10.408, 14.318], [5.065, 5.202, 14.972], [4.427, 5.78, 17.533], [5.907, 3.443, 16.387], [1.508, 0.6, 14.771], [9.092, 3.517, 13.647], [8.965, 6.479, 9.871], [9.883, 8.531, 12.751], [4.767, 9.58, 16.641], [6.438, 5.384, 10.132], [6.06, 1.396, 18.055], [6.674, 4.286, 19.64]]}, "run_times": ["melt and quench of 2 cells with the learned potential PET-MAD, 64 runs (170 atoms): 2,316 to 6,025 s each on 4 vCPUs (AMD EPYC, Intel Xeon).", "r²SCAN relaxation, 127 runs (170 atoms): 137 to 1,621 s each on 16 vCPUs (AMD EPYC, Intel Xeon).", "HSE06 single point, 4 runs (170 atoms): 528 to 2,302 s each on 16 vCPUs (AMD EPYC, Intel Xeon)."]}